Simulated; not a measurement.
{"material": "amorphous HfO₂", "defect": "Pd in place of Hf", "method": "These results are calculated by density functional theory, in the hybrid HSE06 unless a key names another functional. The film is modelled by 6 periodic cells, with no surface, which were chosen from 12 for a low energy and a wide gap. First the learned potential PET-MAD-S 1.6 quenched them from the melt at about 70 K/ps, with springs to keep hot anions from pairing. r²SCAN then aged each by keeping whichever of over 100 local disturbances lowered it, and r²SCAN+rVV10 relaxed it to zero stress. Plain r²SCAN then relaxed its atoms once more. Each site is a random Hf atom of a cell. The film only relaxes about the defect, and isn't melted or annealed with it, so an impurity that was there during growth may be bonded otherwise. Our plane-wave PAW DFT code relaxed each charge at fixed volume and spin, first in r²SCAN (500 eV) from distorted starts and from the neighbouring charges' structures, and then in HSE06 (450 eV) from the best of those, at Γ. Spin–orbit coupling and zero-point motion are left out. Charged cells have Kumagai and Oba's correction, and vertical levels that of Gake et al., both in our own code, with the film's dielectric constants from perturbation theory in r²SCAN, at Γ in one to three of its cells.", "known_error": "In our tests, mostly on vacancies, H and main-group guests in oxides and nitrides, a site's thermodynamic level in HSE06 moved by 0.05 eV in VASP at the same structures (root mean square), by 0.2 in a cell four times as large, and by 0.2 with 60% more starts, which moved a mean of six sites by 0.1. Most hardly moved, and a few by 1 eV or more. Those starts moved HSE06's vertical levels by 0.4 eV, and formation energies in both HSE06 and r²SCAN by 0.2, apart from two sites in Si₃N₄. Where we compared them, HSE06's gaps of such cells lay from about 1.5 eV under measured ones (SiO₂ and AlN) to about 1 over (Nb₂O₅), so whether a level near an edge is in a real film's gap isn't settled.", "check_against_measurements": "In HSE06, eleven vertical levels in amorphous oxides were 0.9 eV from measured absorption, photoemission and detrapping energies (root mean square), which misses our bar of 0.6, though an absorption also has the attraction that these leave out. The error in a change was 1.2 eV, against 2.1 for predicting none. HSE06's thermodynamic levels in two silicate glasses failed against redox potentials in melts: under 80% of pairs were in order, and changes were worse than predicting none. A melt compensates each charge and these cells don't, and the errors follow the defect's charge, by about 1 eV for each unit.", "definitions": "A level is the Fermi level at which two relaxed charges are equal in energy, whatever barrier lies between them. A vertical level keeps the atoms of its first charge, and has no attraction between electron and hole. Each method's edges are its own highest filled and lowest empty levels of the same cell with nothing added. They can be tail states, and they and the film's own traps can lie on the miscoordinated atoms that a fast quench leaves. U is the level at which a charge gains an electron less that at which it loses one. It is given only at sites where every carrier is on or beside the defect, and the spin on the Pd changes in both steps with no bond between anions made or broken, so its mean needn't be the difference of the mean levels. A carrier counts as spread if under about half of it lies in a sphere of 15 atoms' volume. So small a cell can't hold a shallow, hydrogen-like state. A state with no unpaired electron is spin-restricted. Each method has its own state of each charge, which is the lowest that it found, except that one with a spread carrier has to be 0.7 eV lower to count, and one with a carrier trapped elsewhere 0.5 eV. Charges that weren't tried can be lower, as the film itself can trap further carriers. A bond is any contact within 0.45 Å of the covalent radii's sum that no third atom bridges at over 80°. Formation energies have the Fermi level at the method's own valence edge, and exchange atoms with fcc Pd and hcp Hf. They leave out what the glass itself gained, where undoing the defect shows a gain. If the Pd held all the change, its formal valence would be the charge plus 4. An atom's spin or share is that in its Voronoi cell.", "charges_tried": ["+1", "0", "−1", "−2", "−3", "−4"], "site": "5 of 6", "place_angstrom": [3.6, 10.79, 1.56], "bonds_of_the_Hf_that_was_there_in_r2scan": "O at 2.02, O at 2.08, O at 2.08, O at 2.11, O at 2.11, O at 2.18, O at 2.19 Å", "the_host_cells_atoms_by_number_of_bonds_in_r2scan": {"Hf": {"5": 1, "6": 17, "7": 16, "8": 1, "9": 1}, "O": {"2": 2, "3": 48, "4": 22}}, "structure_before_relaxing_made_from_the_r2scan_host": {"lattice_angstrom": [[11.121, 0.202, -0.323], [0.203, 11.042, -0.149], [-0.323, -0.149, 10.817]], "positions_angstrom": {"Hf1": [4.98, 5.27, 3.17], "Hf2": [10.66, 5.91, 9.07], "Hf3": [10.78, 9.32, 4.62], "Hf4": [8.72, 0.39, 9.89], "Hf5": [2.32, 7.56, 9.04], "Hf6": [1.1, 0.61, 3.82], "Hf7": [5.89, 2.84, 9.09], "Hf8": [9.4, 3.11, 7.99], "Hf9": [2.0, 3.44, 8.98], "Hf10": [10.93, 4.09, 4.29], "Hf11": [7.27, 9.58, 3.83], "Hf12": [7.41, 6.51, 8.43], "Hf13": [3.95, 2.83, 0.96], "Hf14": [3.06, 3.45, 5.33], "Hf15": [5.07, 8.08, 0.46], "Hf16": [4.77, 7.04, 6.09], "Hf17": [9.9, 5.91, 1.85], "Hf18": [1.32, 6.04, 6.31], "Hf19": [1.15, 1.34, 0.29], "Hf20": [9.69, 2.65, 1.61], "Hf21": [2.74, 8.35, 3.7], "Hf22": [10.43, 8.99, 8.41], "Hf23": [6.66, 0.23, 1.15], "Hf24": [2.11, 5.66, 0.87], "Hf25": [8.87, 1.4, 5.24], "Hf26": [3.83, 10.67, 5.91], "Hf27": [0.79, 0.04, 7.75], "Hf28": [7.2, 9.42, 6.94], "Hf29": [5.41, 1.33, 4.02], "Hf30": [8.52, 8.48, 0.38], "Hf31": [6.93, 5.32, 0.62], "Hf32": [4.43, 10.72, 9.2], "Hf33": [6.43, 3.91, 5.71], "Hf34": [0.59, 8.79, 1.26], "Hf35": [8.18, 6.65, 5.09], "O36": [8.67, 4.35, 1.07], "O37": [10.14, 7.97, 1.64], "O38": [5.57, 1.1, 10.1], "O39": [9.6, 5.77, 3.84], "O40": [1.12, 7.64, 5.08], "O41": [0.56, 7.69, 10.29], "O42": [5.56, 6.47, 1.66], "O43": [5.19, 10.17, 0.38], "O44": [9.01, 8.42, 4.2], "O45": [1.25, 2.38, 4.8], "O46": [3.94, 3.25, 9.78], "O47": [5.96, 7.8, 7.59], "O48": [0.91, 9.47, 3.23], "O49": [6.46, 4.76, 9.46], "O50": [1.7, 5.43, 9.55], "O51": [2.92, 0.15, 7.9], "O52": [0.31, 6.98, 7.92], "O53": [10.58, -0.02, 9.11], "O54": [3.12, 10.57, 3.61], "O55": [3.07, 6.75, 7.3], "O56": [9.07, 7.45, 9.44], "O57": [3.5, 6.95, 0.02], "O58": [9.49, 2.67, 3.74], "O59": [3.82, 1.52, 5.39], "O60": [0.0, 3.83, 8.78], "O61": [4.81, 3.33, 3.99], "O62": [5.56, 10.47, 4.6], "O63": [1.73, 7.18, 2.15], "O64": [0.06, 5.55, 0.54], "O65": [4.97, 1.23, 2.02], "O66": [7.13, 9.21, 1.81], "O67": [4.55, 5.03, 5.66], "O68": [10.21, 1.58, 6.78], "O69": [8.44, 3.38, 6.28], "O70": [6.57, 8.01, 5.03], "O71": [6.51, 7.24, 10.26], "O72": [10.36, 2.31, -0.39], "O73": [5.53, 10.49, 7.42], "O74": [10.8, 5.14, 6.0], "O75": [7.87, 2.03, 8.84], "O76": [2.0, 3.34, 0.27], "O77": [7.16, 0.42, 3.14], "O78": [8.53, 7.67, 6.91], "O79": [7.39, 10.06, 10.35], "O80": [1.75, 4.89, 4.66], "O81": [3.7, 8.69, 5.56], "O82": [8.36, -1.0, 8.35], "O83": [6.99, 5.67, 6.59], "O84": [2.42, 1.56, 2.18], "O85": [3.38, 4.58, 2.01], "O86": [4.05, 6.82, 4.01], "O87": [1.18, 1.61, 9.02], "O88": [6.84, 5.29, 4.09], "O89": [5.77, 3.83, 1.31], "O90": [3.92, 8.78, 2.04], "O91": [2.39, 3.99, 7.09], "O92": [8.87, 5.04, 8.53], "O93": [8.27, 1.39, 0.86], "O94": [10.12, 9.84, -0.04], "O95": [8.08, 10.58, 5.48], "O96": [11.11, 1.24, 1.8], "O97": [1.44, 9.28, 8.47], "O98": [1.82, 10.35, 0.72], "O99": [5.49, 3.0, 7.24], "O100": [10.67, 9.74, 6.53], "O101": [1.69, 10.79, 5.66], "O102": [6.91, 2.06, 5.01], "O103": [10.45, 11.26, 4.11], "O104": [3.31, 0.96, -0.1], "O105": [8.13, 6.72, 1.45], "O106": [3.96, 8.71, 9.39], "O107": [11.02, 4.19, 2.27], "Pd108": [3.6, 10.79, 1.56]}}, "gap_in_hse06_ev": 5.72, "gap_in_r2scan_ev": 4.56, "levels": [{"charges": "+1/0", "above_valence_edge_in_hse06_ev": 0.72, "below_conduction_edge_in_hse06_ev": 4.99, "above_valence_edge_in_r2scan_ev": 0.1, "notes_on_hse06": ["Here the spin changes on the atoms beside the Pd, and hardly on the Pd itself."]}, {"charges": "0/−1", "above_valence_edge_in_hse06_ev": 1.94, "below_conduction_edge_in_hse06_ev": 3.78, "above_valence_edge_in_r2scan_ev": 1.29}, {"charges": "−1/−2", "above_valence_edge_in_hse06_ev": 1.98, "below_conduction_edge_in_hse06_ev": 3.74, "above_valence_edge_in_r2scan_ev": 1.31}, {"charges": "−2/−3", "above_valence_edge_in_hse06_ev": 3.58, "below_conduction_edge_in_hse06_ev": 2.14, "above_valence_edge_in_r2scan_ev": 2.8}, {"charges": "−3/−4", "above_valence_edge_in_hse06_ev": 3.29, "below_conduction_edge_in_hse06_ev": 2.43, "above_valence_edge_in_r2scan_ev": 2.38}, {"charges": "−2/−4", "above_valence_edge_in_hse06_ev": 3.43, "below_conduction_edge_in_hse06_ev": 2.28, "above_valence_edge_in_r2scan_ev": 2.59}], "vertical_levels": [{"from_charge": "+1", "to_charge": "0", "above_valence_edge_in_hse06_ev": 2.8, "below_conduction_edge_in_hse06_ev": 2.92}, {"from_charge": "0", "to_charge": "−1", "above_valence_edge_in_hse06_ev": 3.39, "below_conduction_edge_in_hse06_ev": 2.33}, {"from_charge": "−1", "to_charge": "0", "above_valence_edge_in_hse06_ev": 0.64, "below_conduction_edge_in_hse06_ev": 5.07}, {"from_charge": "−1", "to_charge": "−2", "above_valence_edge_in_hse06_ev": 3.72, "below_conduction_edge_in_hse06_ev": 2.0}, {"from_charge": "−2", "to_charge": "−1", "above_valence_edge_in_hse06_ev": 0.71, "below_conduction_edge_in_hse06_ev": 5.01}, {"from_charge": "−2", "to_charge": "−3", "above_valence_edge_in_hse06_ev": 5.31, "below_conduction_edge_in_hse06_ev": 0.4}, {"from_charge": "−3", "to_charge": "−2", "above_valence_edge_in_hse06_ev": 1.49, "below_conduction_edge_in_hse06_ev": 4.23}, {"from_charge": "−3", "to_charge": "−4", "above_valence_edge_in_hse06_ev": 5.1, "below_conduction_edge_in_hse06_ev": 0.61}, {"from_charge": "−4", "to_charge": "−3", "above_valence_edge_in_hse06_ev": 1.84, "below_conduction_edge_in_hse06_ev": 3.88}], "u_by_charge_in_hse06_ev": {"−1": 0.04, "−2": 1.6, "−3": -0.29}, "states_in_hse06": [{"charge": "+1", "unpaired_electrons": 1, "carriers": "on or beside the defect", "lowest_of_the_charges_tried_at_fermi_levels": "below 0.72 eV", "formation_energy_in_r2scan_ev": 10.52, "correction_included_in_hse06_ev": 0.0, "bonds_of_the_added_Pd": "O at 1.90, O at 1.92, O at 1.99, O at 2.01, O at 2.09, O at 2.10 Å", "atoms_with_most_spin": [{"atom": "O90", "spin": 0.64, "from_the_added_atom_angstrom": 2.7, "bonds": "Hf at 2.14, Hf at 2.21, Hf at 2.52 Å"}, {"atom": "O63", "spin": 0.33, "from_the_added_atom_angstrom": 4.6, "bonds": "Hf at 2.07, Hf at 2.22, Hf at 2.25 Å"}], "other_minima": [{"uncorrected_energy_over_this_in_hse06_ev": -0.42, "unpaired_electrons": 1, "carriers": "some trapped elsewhere in the film"}, {"uncorrected_energy_over_this_in_hse06_ev": 0.37, "unpaired_electrons": 1, "carriers": "some trapped elsewhere in the film"}], "unpaired_electrons_tried_in_either_method": [1, 3, 5], "starts": {"HSE06": 3, "r²SCAN": 18}, "largest_force_ev_per_angstrom": 0.04, "relaxed_positions_of_atoms_that_moved_over_0.15_angstrom": {"Hf3": [10.71, 9.18, 4.5], "Hf4": [8.66, 0.59, 9.69], "Hf8": [9.36, 3.5, 7.49], "Hf10": [10.73, 3.89, 4.42], "Hf11": [7.28, 9.43, 3.82], "Hf12": [7.27, 6.6, 8.44], "Hf13": [4.05, 2.97, 0.95], "Hf19": [1.18, 1.47, 0.38], "Hf22": [10.22, 9.02, 8.27], "Hf25": [8.77, 1.18, 4.85], "Hf27": [0.85, -0.12, 7.78], "Hf28": [7.06, 9.41, 6.84], "Hf30": [8.73, 8.54, 0.38], "Hf31": [7.0, 5.46, 0.66], "Hf33": [6.27, 3.99, 5.66], "Hf34": [0.86, 8.81, 1.19], "Hf35": [8.15, 6.44, 5.19], "O37": [10.34, 8.05, 1.61], "O38": [5.7, 1.06, 10.02], "O41": [0.85, 7.37, 10.51], "O43": [5.18, 10.11, 0.53], "O44": [8.96, 8.23, 4.15], "O47": [5.86, 7.96, 7.66], "O50": [1.64, 5.34, 9.4], "O51": [2.92, 0.0, 8.0], "O53": [10.27, 0.13, 8.58], "O54": [3.26, 10.49, 3.43], "O57": [3.67, 6.69, -0.2], "O58": [9.25, 2.62, 3.55], "O60": [-0.15, 3.71, 8.91], "O62": [5.66, 10.47, 4.73], "O63": [1.81, 7.06, 2.24], "O66": [7.32, 9.29, 1.82], "O67": [4.35, 5.05, 5.44], "O68": [10.0, 2.15, 6.09], "O69": [8.3, 4.35, 5.92], "O72": [10.39, 2.12, -0.34], "O74": [10.8, 4.89, 6.22], "O75": [7.98, 2.26, 8.58], "O79": [7.61, 10.13, 10.43], "O80": [1.57, 4.83, 4.71], "O82": [8.17, -1.04, 8.3], "O83": [6.46, 5.8, 6.7], "O84": [2.5, 1.68, 2.23], "O86": [4.16, 6.98, 3.99], "O88": [6.74, 5.41, 4.07], "O89": [5.79, 3.98, 1.35], "O90": [3.3, 8.53, 1.73], "O91": [2.38, 3.82, 7.05], "O92": [8.81, 5.22, 8.41], "O93": [8.2, 1.53, 0.78], "O94": [10.44, 9.78, -0.34], "O95": [8.2, 10.4, 5.37], "O96": [11.19, 1.36, 1.88], "O97": [1.26, 9.25, 8.68], "O98": [1.94, 10.56, 0.76], "O100": [10.75, 9.66, 6.39], "O102": [6.93, 2.08, 5.23], "O103": [10.51, 11.13, 3.97], "O104": [3.46, 1.07, -0.04], "O105": [8.27, 6.82, 1.44], "Pd108": [3.67, 11.19, 1.5]}}, {"charge": "0", "unpaired_electrons": 0, "carriers": "on or beside the defect", "lowest_of_the_charges_tried_at_fermi_levels": "above 0.72 eV and below 1.94 eV", "formation_energy_in_r2scan_ev": 10.62, "bonds_of_the_added_Pd": "O at 1.91, O at 1.95, O at 2.00, O at 2.00, O at 2.06, O at 2.10 Å", "other_minima": [{"uncorrected_energy_over_this_in_hse06_ev": 0.96, "unpaired_electrons": 2}], "unpaired_electrons_tried_in_either_method": [0, 2, 4], "starts": {"HSE06": 3, "r²SCAN": 24}, "largest_force_ev_per_angstrom": 0.026, "relaxed_positions_of_atoms_that_moved_over_0.15_angstrom": {"Hf3": [10.73, 9.07, 4.5], "Hf4": [8.58, 0.73, 9.62], "Hf6": [1.02, 0.48, 3.87], "Hf8": [9.41, 3.55, 7.43], "Hf10": [10.74, 3.86, 4.42], "Hf11": [7.22, 9.43, 3.82], "Hf17": [9.99, 5.92, 1.98], "Hf19": [1.21, 1.41, 0.41], "Hf21": [2.91, 8.45, 3.59], "Hf22": [10.13, 8.99, 8.27], "Hf23": [6.81, 0.26, 1.19], "Hf24": [2.19, 5.74, 0.76], "Hf25": [8.74, 1.15, 4.87], "Hf27": [0.8, -0.14, 7.8], "Hf28": [7.02, 9.38, 6.87], "Hf30": [8.74, 8.52, 0.4], "Hf31": [7.0, 5.46, 0.66], "Hf33": [6.27, 4.01, 5.64], "Hf34": [0.79, 8.74, 1.2], "Hf35": [8.13, 6.45, 5.18], "O36": [8.75, 4.48, 1.07], "O37": [10.3, 8.04, 1.7], "O38": [5.88, 1.05, 9.81], "O39": [9.69, 5.73, 3.99], "O40": [1.03, 7.48, 5.12], "O41": [0.89, 7.32, 10.52], "O43": [5.71, 10.11, 0.04], "O44": [8.92, 8.23, 4.18], "O47": [5.82, 7.92, 7.69], "O48": [1.01, 9.36, 3.27], "O50": [1.71, 5.31, 9.44], "O51": [2.87, -0.02, 7.95], "O53": [10.15, 0.13, 8.53], "O57": [3.7, 6.82, -0.15], "O58": [9.26, 2.58, 3.55], "O60": [-0.13, 3.7, 8.95], "O63": [2.0, 7.21, 2.15], "O67": [4.35, 5.04, 5.45], "O68": [10.0, 2.12, 6.08], "O69": [8.31, 4.36, 5.89], "O71": [6.62, 7.34, 10.31], "O72": [10.38, 2.05, -0.32], "O73": [5.46, 10.58, 7.32], "O74": [10.81, 4.83, 6.24], "O75": [7.99, 2.38, 8.5], "O77": [7.29, 0.44, 3.24], "O79": [8.07, 10.31, 10.75], "O80": [1.56, 4.8, 4.74], "O82": [8.03, -1.09, 8.44], "O83": [6.48, 5.82, 6.67], "O84": [2.58, 1.74, 2.14], "O86": [4.19, 6.95, 3.96], "O87": [1.18, 1.43, 9.13], "O88": [6.75, 5.41, 4.05], "O90": [4.07, 9.04, 1.91], "O91": [2.39, 3.76, 7.08], "O92": [8.84, 5.22, 8.41], "O93": [8.04, 1.81, 0.74], "O94": [10.57, 9.57, -0.44], "O95": [8.08, 10.42, 5.42], "O96": [11.2, 1.38, 1.9], "O97": [1.19, 9.23, 8.69], "O98": [1.88, 10.48, 0.92], "O99": [5.43, 3.16, 7.24], "O100": [10.69, 9.63, 6.38], "O102": [6.93, 2.09, 5.24], "O103": [10.43, 11.04, 3.95], "O104": [3.49, 0.87, 0.03], "O105": [8.26, 6.8, 1.51], "O106": [3.8, 8.8, 9.45], "O107": [10.94, 4.13, 2.41], "Pd108": [3.57, 11.06, 1.69]}}, {"charge": "−1", "unpaired_electrons": 1, "carriers": "on or beside the defect", "lowest_of_the_charges_tried_at_fermi_levels": "above 1.94 eV and below 1.98 eV", "formation_energy_in_r2scan_ev": 11.91, "correction_included_in_hse06_ev": 0.18, "bonds_of_the_added_Pd": "O at 1.94, O at 2.01, O at 2.06, O at 2.15, O at 2.15, O at 2.36 Å", "atoms_with_most_spin": [{"atom": "Pd108", "spin": 0.6}, {"atom": "O98", "spin": 0.19, "from_the_added_atom_angstrom": 2.2, "bonds": "Hf at 2.01, Hf at 2.04, Pd at 2.15 Å"}], "other_minima": [{"uncorrected_energy_over_this_in_hse06_ev": 0.13, "unpaired_electrons": 1}, {"uncorrected_energy_over_this_in_hse06_ev": 0.69, "unpaired_electrons": 3}], "unpaired_electrons_tried_in_either_method": [1, 3], "starts": {"HSE06": 3, "r²SCAN": 17}, "largest_force_ev_per_angstrom": 0.025, "relaxed_positions_of_atoms_that_moved_over_0.15_angstrom": {"Hf3": [10.73, 9.08, 4.45], "Hf4": [8.6, 0.72, 9.62], "Hf8": [9.43, 3.54, 7.42], "Hf9": [1.96, 3.29, 8.98], "Hf10": [10.74, 3.86, 4.42], "Hf11": [7.22, 9.43, 3.81], "Hf17": [10.0, 5.93, 1.97], "Hf19": [1.27, 1.36, 0.44], "Hf22": [10.11, 8.96, 8.22], "Hf23": [6.81, 0.29, 1.19], "Hf25": [8.74, 1.14, 4.85], "Hf27": [0.8, -0.16, 7.8], "Hf28": [7.0, 9.39, 6.87], "Hf30": [8.74, 8.52, 0.39], "Hf31": [7.01, 5.47, 0.66], "Hf33": [6.28, 4.01, 5.64], "Hf34": [0.79, 8.74, 1.15], "Hf35": [8.15, 6.46, 5.19], "O36": [8.77, 4.49, 1.06], "O37": [10.29, 8.06, 1.69], "O38": [5.91, 1.03, 9.78], "O39": [9.72, 5.76, 3.99], "O41": [0.89, 7.28, 10.49], "O42": [5.63, 6.61, 1.68], "O43": [5.71, 10.12, 0.07], "O44": [8.92, 8.24, 4.18], "O47": [5.82, 7.9, 7.69], "O50": [1.72, 5.29, 9.42], "O51": [2.87, -0.03, 7.94], "O53": [10.12, 0.09, 8.47], "O57": [3.71, 6.81, -0.14], "O58": [9.26, 2.58, 3.53], "O60": [-0.13, 3.68, 8.95], "O63": [1.95, 7.17, 2.15], "O65": [5.22, 1.38, 2.02], "O67": [4.36, 5.03, 5.51], "O68": [10.0, 2.13, 6.05], "O69": [8.34, 4.36, 5.86], "O71": [6.61, 7.34, 10.31], "O72": [10.41, 1.99, -0.32], "O73": [5.45, 10.58, 7.31], "O74": [10.84, 4.82, 6.23], "O75": [8.02, 2.37, 8.5], "O77": [7.33, 0.42, 3.24], "O79": [8.11, 10.33, 10.78], "O80": [1.58, 4.81, 4.75], "O82": [8.0, -1.12, 8.46], "O83": [6.52, 5.81, 6.66], "O84": [2.62, 1.69, 2.19], "O86": [4.16, 6.92, 3.98], "O87": [1.17, 1.41, 9.13], "O88": [6.76, 5.43, 4.06], "O89": [5.78, 4.02, 1.34], "O90": [4.03, 8.96, 1.94], "O91": [2.41, 3.71, 7.09], "O92": [8.86, 5.21, 8.38], "O93": [8.05, 1.83, 0.72], "O94": [10.53, 9.5, -0.5], "O95": [8.08, 10.43, 5.43], "O96": [11.23, 1.39, 1.91], "O97": [1.18, 9.19, 8.65], "O100": [10.68, 9.59, 6.33], "O102": [6.94, 2.1, 5.2], "O103": [10.44, 11.05, 3.94], "O104": [3.52, 0.91, 0.02], "O105": [8.27, 6.8, 1.52], "O106": [3.8, 8.81, 9.46], "O107": [10.95, 4.14, 2.41], "Pd108": [3.57, 10.97, 1.78]}}, {"charge": "−2", "unpaired_electrons": 0, "carriers": "on or beside the defect", "lowest_of_the_charges_tried_at_fermi_levels": "above 1.98 eV and below 3.43 eV", "formation_energy_in_r2scan_ev": 13.22, "correction_included_in_hse06_ev": 0.55, "bonds_of_the_added_Pd": "O at 1.96, O at 1.97, O at 2.06, O at 2.07, Hf at 3.01 Å", "unpaired_electrons_tried_in_either_method": [0, 2], "starts": {"HSE06": 1, "r²SCAN": 19}, "largest_force_ev_per_angstrom": 0.006, "relaxed_positions_of_atoms_that_moved_over_0.15_angstrom": {"Hf1": [5.0, 5.29, 3.01], "Hf3": [10.62, 8.88, 4.08], "Hf4": [8.72, 0.43, 9.73], "Hf6": [1.03, 0.42, 3.93], "Hf7": [6.05, 2.9, 9.07], "Hf8": [9.45, 3.48, 7.47], "Hf10": [10.77, 3.81, 4.36], "Hf11": [7.03, 9.36, 3.75], "Hf13": [4.09, 2.85, 0.9], "Hf15": [5.14, 8.23, 0.49], "Hf17": [10.0, 5.9, 1.97], "Hf18": [1.24, 5.89, 6.34], "Hf19": [1.44, 1.25, 0.43], "Hf20": [9.81, 2.62, 1.45], "Hf22": [10.12, 8.86, 7.82], "Hf25": [8.71, 1.03, 4.82], "Hf28": [6.91, 9.42, 6.82], "Hf30": [8.65, 8.58, 0.38], "Hf31": [7.04, 5.46, 0.6], "Hf33": [6.28, 3.94, 5.67], "Hf34": [0.73, 8.85, 1.11], "Hf35": [8.1, 6.42, 5.17], "O37": [10.3, 8.06, 1.88], "O38": [5.74, 1.14, 10.0], "O39": [9.73, 5.74, 4.0], "O40": [1.07, 7.44, 4.96], "O41": [0.69, 7.49, 10.35], "O42": [5.71, 6.62, 1.69], "O43": [5.14, 10.35, 0.44], "O44": [8.7, 8.14, 4.04], "O46": [4.06, 3.39, 9.73], "O47": [5.83, 7.89, 7.68], "O48": [1.05, 9.39, 3.13], "O51": [2.85, -0.05, 7.96], "O52": [0.11, 6.8, 7.85], "O53": [10.25, -0.19, 8.56], "O54": [3.06, 10.5, 3.83], "O55": [2.92, 6.69, 7.28], "O58": [9.39, 2.46, 3.51], "O60": [-0.11, 3.78, 8.98], "O63": [1.95, 7.24, 2.09], "O65": [5.45, 1.66, 1.95], "O67": [4.38, 4.91, 5.8], "O68": [9.87, 1.89, 6.2], "O69": [8.34, 4.27, 5.91], "O70": [6.41, 7.94, 5.12], "O72": [10.54, 1.89, -0.32], "O73": [5.44, 10.63, 7.4], "O74": [10.86, 4.67, 6.19], "O75": [8.1, 2.25, 8.67], "O80": [1.6, 4.77, 4.7], "O82": [8.09, -1.09, 8.22], "O83": [6.55, 5.78, 6.68], "O84": [2.88, 1.51, 2.07], "O86": [4.02, 6.69, 4.08], "O87": [1.06, 1.52, 8.98], "O89": [5.82, 4.08, 1.33], "O90": [4.35, 8.77, 2.37], "O91": [2.33, 3.82, 7.11], "O92": [8.87, 5.22, 8.39], "O95": [8.01, 10.33, 5.32], "O96": [11.42, 1.39, 1.91], "O97": [1.22, 9.08, 8.3], "O98": [1.81, 10.32, 0.38], "O100": [10.51, 9.36, 6.01], "O101": [1.64, 10.9, 5.75], "O103": [10.4, 10.92, 3.84], "O104": [3.42, 1.27, -0.4], "O105": [8.32, 6.78, 1.38], "Pd108": [3.88, 10.65, 2.06]}}, {"charge": "−3", "unpaired_electrons": 1, "carriers": "on or beside the defect", "formation_energy_in_r2scan_ev": 16.02, "correction_included_in_hse06_ev": 0.93, "bonds_of_the_added_Pd": "O at 2.12, O at 2.19, O at 2.22, O at 2.28 Å", "atoms_with_most_spin": [{"atom": "Pd108", "spin": 0.73}], "other_minima": [{"uncorrected_energy_over_this_in_hse06_ev": 0.11, "unpaired_electrons": 1}], "unpaired_electrons_tried_in_either_method": [1, 3], "starts": {"HSE06": 2, "r²SCAN": 14}, "largest_force_ev_per_angstrom": 0.014, "relaxed_positions_of_atoms_that_moved_over_0.15_angstrom": {"Hf2": [10.64, 5.93, 9.29], "Hf3": [10.6, 9.02, 4.14], "Hf4": [8.65, 0.53, 9.65], "Hf6": [1.4, 0.68, 3.87], "Hf7": [6.0, 2.97, 9.26], "Hf8": [9.37, 3.54, 7.53], "Hf10": [10.37, 3.73, 4.52], "Hf11": [6.95, 9.31, 3.69], "Hf12": [7.3, 6.69, 8.43], "Hf13": [4.13, 2.82, 0.75], "Hf14": [2.82, 3.32, 5.12], "Hf16": [4.71, 6.91, 6.17], "Hf17": [10.07, 5.88, 2.08], "Hf18": [1.18, 5.84, 6.31], "Hf19": [1.22, 1.22, 0.15], "Hf20": [9.83, 2.61, 1.52], "Hf21": [3.3, 8.63, 3.63], "Hf22": [10.1, 8.91, 7.82], "Hf24": [2.31, 5.82, 0.84], "Hf25": [8.6, 0.98, 4.77], "Hf26": [3.88, 10.75, 6.09], "Hf27": [0.8, -0.19, 7.7], "Hf28": [6.88, 9.52, 6.71], "Hf29": [5.12, 1.28, 4.02], "Hf30": [8.81, 8.66, 0.39], "Hf31": [7.12, 5.42, 0.58], "Hf32": [4.45, 10.68, 9.35], "Hf33": [6.28, 3.85, 5.67], "Hf34": [0.89, 8.84, 1.35], "Hf35": [8.06, 6.47, 5.18], "O37": [10.6, 7.95, 2.14], "O39": [9.59, 5.65, 4.03], "O40": [0.64, 7.4, 5.23], "O41": [0.84, 7.43, 10.57], "O42": [5.73, 6.35, 1.7], "O43": [5.49, 10.07, 0.29], "O44": [8.71, 8.11, 4.02], "O45": [0.91, 2.34, 4.97], "O46": [3.89, 3.19, 9.57], "O47": [5.84, 7.97, 7.69], "O48": [1.34, 9.49, 3.33], "O49": [6.59, 4.96, 9.43], "O51": [2.8, -0.2, 8.08], "O52": [0.15, 6.8, 8.02], "O53": [10.34, -0.2, 8.79], "O54": [3.54, 10.73, 3.79], "O55": [2.93, 6.65, 7.27], "O56": [9.15, 7.6, 9.43], "O57": [3.79, 6.77, -0.14], "O58": [9.1, 2.45, 3.45], "O59": [3.99, 1.65, 5.77], "O60": [-0.18, 3.78, 9.06], "O61": [5.11, 3.34, 3.88], "O62": [5.69, 10.46, 5.03], "O63": [2.43, 7.44, 2.09], "O64": [0.25, 5.51, 0.82], "O65": [5.08, 1.38, 1.92], "O66": [7.53, 9.33, 1.77], "O67": [4.4, 4.89, 5.53], "O68": [9.7, 2.03, 6.12], "O69": [8.33, 4.27, 5.88], "O70": [6.41, 7.93, 5.15], "O72": [10.43, 2.0, -0.38], "O73": [5.46, 10.66, 7.57], "O74": [10.78, 4.69, 6.25], "O75": [8.04, 2.29, 8.71], "O76": [2.07, 3.12, 0.3], "O77": [6.93, 0.32, 3.24], "O79": [7.64, 10.12, 10.3], "O82": [8.13, -0.91, 8.07], "O83": [6.52, 5.81, 6.7], "O84": [2.92, 2.07, 3.47], "O85": [3.59, 4.59, 1.83], "O86": [4.05, 6.83, 4.16], "O87": [1.06, 1.5, 8.86], "O89": [6.0, 3.71, 0.63], "O90": [5.05, 8.8, 2.59], "O91": [2.24, 3.83, 7.05], "O92": [8.88, 5.31, 8.4], "O94": [10.35, 9.89, 0.34], "O95": [8.13, 10.21, 5.21], "O96": [11.59, 1.5, 1.81], "O97": [1.18, 9.03, 8.37], "O98": [1.85, 10.33, 0.48], "O99": [5.69, 3.19, 7.41], "O100": [10.65, 9.74, 6.13], "O101": [1.81, 11.0, 5.71], "O102": [6.8, 1.95, 5.17], "O103": [10.39, 11.02, 3.74], "O105": [8.52, 6.78, 1.22], "O106": [3.79, 8.73, 9.55], "O107": [10.9, 4.05, 2.56], "Pd108": [3.54, 10.97, 1.59]}}, {"charge": "−4", "unpaired_electrons": 0, "carriers": "on or beside the defect", "lowest_of_the_charges_tried_at_fermi_levels": "above 3.43 eV", "formation_energy_in_r2scan_ev": 18.4, "correction_included_in_hse06_ev": 1.56, "bonds_of_the_added_Pd": "O at 2.09, O at 2.21, Hf at 2.76 Å", "unpaired_electrons_tried_in_either_method": [0, 2], "starts": {"HSE06": 1, "r²SCAN": 16}, "largest_force_ev_per_angstrom": 0.032, "relaxed_positions_of_atoms_that_moved_over_0.15_angstrom": {"Hf2": [10.66, 5.95, 9.29], "Hf3": [10.59, 9.02, 4.13], "Hf4": [8.67, 0.53, 9.66], "Hf6": [1.45, 0.64, 3.84], "Hf7": [6.02, 2.97, 9.26], "Hf8": [9.39, 3.54, 7.52], "Hf10": [10.41, 3.71, 4.49], "Hf11": [6.95, 9.29, 3.68], "Hf12": [7.31, 6.7, 8.44], "Hf13": [4.15, 2.82, 0.77], "Hf14": [2.85, 3.31, 5.08], "Hf15": [5.21, 8.12, 0.54], "Hf16": [4.71, 6.92, 6.18], "Hf17": [10.08, 5.9, 2.07], "Hf18": [1.19, 5.83, 6.32], "Hf19": [1.27, 1.24, 0.14], "Hf20": [9.85, 2.62, 1.49], "Hf21": [3.28, 8.62, 3.62], "Hf22": [10.1, 8.91, 7.79], "Hf24": [2.3, 5.82, 0.85], "Hf25": [8.59, 0.98, 4.75], "Hf26": [3.89, 10.75, 6.09], "Hf27": [0.81, -0.18, 7.69], "Hf28": [6.87, 9.53, 6.71], "Hf29": [5.09, 1.27, 3.97], "Hf30": [8.91, 8.68, 0.44], "Hf31": [7.13, 5.43, 0.56], "Hf32": [4.42, 10.72, 9.38], "Hf33": [6.27, 3.85, 5.68], "Hf34": [0.98, 8.93, 1.33], "Hf35": [8.06, 6.45, 5.18], "O36": [8.83, 4.37, 1.08], "O37": [10.57, 8.0, 2.04], "O38": [5.72, 1.1, 10.06], "O39": [9.57, 5.62, 4.0], "O40": [0.58, 7.35, 5.22], "O41": [0.84, 7.45, 10.59], "O42": [5.75, 6.35, 1.7], "O43": [5.46, 10.11, 0.32], "O44": [8.7, 8.08, 4.0], "O45": [0.95, 2.33, 4.92], "O46": [3.92, 3.23, 9.56], "O47": [5.86, 7.98, 7.68], "O48": [1.29, 9.45, 3.42], "O49": [6.62, 4.96, 9.41], "O51": [2.8, -0.18, 8.08], "O52": [0.15, 6.81, 8.01], "O53": [10.33, -0.2, 8.73], "O54": [3.59, 10.72, 3.82], "O55": [2.93, 6.66, 7.29], "O56": [9.17, 7.63, 9.44], "O57": [3.78, 6.83, -0.08], "O58": [9.13, 2.46, 3.43], "O59": [3.98, 1.65, 5.75], "O60": [-0.16, 3.8, 9.04], "O61": [5.02, 3.36, 3.92], "O62": [5.71, 10.46, 5.05], "O63": [2.33, 7.37, 2.16], "O64": [0.24, 5.5, 0.8], "O65": [5.16, 1.45, 1.9], "O66": [7.53, 9.31, 1.75], "O67": [4.4, 4.91, 5.56], "O68": [9.71, 2.04, 6.1], "O69": [8.32, 4.28, 5.89], "O70": [6.42, 7.92, 5.15], "O72": [10.46, 2.0, -0.4], "O73": [5.45, 10.66, 7.58], "O74": [10.79, 4.69, 6.23], "O75": [8.07, 2.3, 8.7], "O76": [2.09, 3.18, 0.29], "O77": [6.93, 0.3, 3.23], "O79": [7.68, 10.11, 10.33], "O82": [8.12, -0.92, 8.07], "O83": [6.53, 5.82, 6.7], "O84": [2.95, 2.04, 3.4], "O85": [3.6, 4.61, 1.84], "O86": [4.05, 6.83, 4.17], "O87": [1.07, 1.52, 8.85], "O89": [6.02, 3.73, 0.61], "O90": [5.08, 8.76, 2.62], "O91": [2.26, 3.82, 7.04], "O92": [8.89, 5.33, 8.4], "O94": [10.4, 9.98, 0.37], "O95": [8.14, 10.2, 5.21], "O96": [11.61, 1.47, 1.79], "O97": [1.19, 9.03, 8.32], "O98": [1.85, 10.3, 0.15], "O99": [5.71, 3.16, 7.4], "O100": [10.65, 9.75, 6.1], "O101": [1.81, 11.02, 5.7], "O102": [6.79, 1.97, 5.1], "O103": [10.33, 11.01, 3.7], "O104": [3.41, 1.1, -0.15], "O105": [8.53, 6.78, 1.21], "O106": [3.84, 8.74, 9.51], "O107": [10.93, 4.06, 2.53], "Pd108": [3.31, 10.54, 1.63]}}]}